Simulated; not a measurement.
{"film": "amorphous In–Ga–Zn oxide (In:Ga:Zn = 1:3:2)", "defect": "an oxygen vacancy", "method": "Plane-wave PAW DFT in VASP 6.6.1, with the potentials In_d, Ga_d_GW, Zn, O and H, at 450 eV, in a periodic amorphous cell of about 72 metal atoms, made self-consistent at the one k-point (¼, ¼, ¼). Each run begins with a rough one in PBEsol, which in a charged cell gives a BRMIX warning, as it starts from neutral atoms. Every run is a single point at a structure that r²SCAN relaxed in our DFT code, in a cell that a learned potential had quenched. A defect's structure is a minimum from a search about one site. It needn't be the lowest there, nor its charge the stable one. The cell has one defect for about 100 O, and a uniform background cancels any charge. Its O are matched to the perfect film's by the least movement, which also names any vacant site, and a distance from the defect is from the nearest of that site and its H. r²SCAN and LAK are meta-GGAs, and HSE06 is a screened hybrid. A hyperfine coupling, as ESR or ENDOR sees it, is between the cell's one unpaired electron and a nucleus, with the atoms at rest, scalar relativity and no spin–orbit coupling. It has an isotropic (Fermi contact) part and a dipolar one, and its principal values include both. The core's polarisation is included for O, and left out for the metals. The nuclear g-factors are 5.586 for ¹H, −0.758 for ¹⁷O, 1.231 for ¹¹⁵In, 1.344 for ⁶⁹Ga and 0.350 for ⁶⁷Zn, from PySCF's table. An atom's spin is that within its own sphere, so the atoms' spins add up to less than one, and H's small sphere holds only about 37% of a neutral H atom's. The spread is the share of the atoms over which the spin lies, by the participation ratio of their spins' sizes. The pattern's standard deviation is that in field of all the ESR lines together, resolved splittings included, from the couplings of all the cell's In, Ga and H, taken as those isotopes, over all directions, at a g of 2 and in a much greater field. It isn't one line's width, and where one nucleus gives most of it, ESR may see separate lines. In, Ga and Zn count as bonded to O within 2.65, 2.35 and 2.5 Å, and to H within 2.45, 2.2 and 2.25, and H to O within 1.3.", "film's_making": "The film is modelled by 8 cubic, periodic and stoichiometric cells of 168 atoms, with no surface and no hydrogen of their own. A learned potential cooled each from a melt, at 10 K/ps from 1,900 to 700 K, at no pressure. r²SCAN relaxed the cells to zero pressure, though a cube keeps a shear stress of about 1 GPa, and aged them: it put a vacancy (neutral, and +2) or a proton at each O, or a hydride beside each metal atom, relaxed, undid that and relaxed again, and kept any form that was over 0.04 eV lower with no O–O or metal–metal bond. A wider search can still find lower ones. A sputtered or ALD film isn't made so, and its structure may differ.", "known_errors": "Such a form is almost never the stable one, and many sites have none. Of about 2,100, 99% lay over the mean of the two neighbouring charges in HSE06, and a neutral H atom by 1.7 to 3.2 eV. In eight small radicals in r²SCAN, each element's largest principal values were on average within 3% of those of PySCF with all electrons. In another, whose spin lies in a p orbital of O, r²SCAN's isotropic part there was 50% too large, and HSE06's 4%. At a Zn with spin in its d shell, the core's term that is left out can exceed the isotropic coupling. In six defects' cells in r²SCAN, four k-points moved the largest isotropic coupling by at most 3%, though in three the gap closed, so a larger cell, which wasn't tried, might not hold the electron so. LAK's and HSE06's values are at r²SCAN's structure, and would differ at their own. No second code has repeated a film.", "lab_check": "Against the largest principal values at ten nuclei, of interstitial Zn in ZnSe, H in CaF₂, muonium in MgO and the radicals ZnH, GaO and InO, HSE06's median miss was 5%, with eight within 30%, which passes our bars of 15% and three quarters. r²SCAN's was 5%, and LAK's 6%. But the only Ga and In among them, in GaO and InO, were 46 and 68% too small in HSE06, 30 and 44% in r²SCAN, and 10 and 12% in LAK. We found no measured coupling of a vacancy, or in a film.", "series": "Hyperfine couplings: oxygen vacancies in amorphous In–Ga–Zn oxide (In:Ga:Zn = 1:3:2)", "cell": {"name": "cell 7, site 80", "atoms_with_no_defect": "In12 Ga36 Zn24 O96", "side_Å": 12.93, "film's_density_g/cm³": 5.48}, "charge": "+1", "metals_about_the_vacant_site_in_the_perfect_film": "In2Ga", "atoms_within_4_Å_of_the_defect_or_described_below,_by_their_numbers_in_this_cell,_xyz_in_Å": "the vacant site: 0.00 0.00 0.00; In 8: 0.16 -1.35 -0.84; In 6: -0.23 2.20 -0.46; O 136: -1.79 -1.07 1.70; O 104: 0.80 -2.42 1.03; Ga 16: -0.16 -1.57 2.37; O 142: 1.43 1.95 -1.67; O 123: -0.37 -0.39 -2.98; O 78: 2.06 -1.23 -1.88; O 85: -1.57 2.51 1.07; O 99: -1.59 2.03 -2.07; Zn 59: 1.34 0.52 -2.99; O 132: 3.08 1.00 0.81; O 98: -1.08 -2.91 -1.24; O 114: 0.69 -0.28 3.28; Ga 35: -2.03 0.40 -2.76; Zn 60: 3.39 -0.17 -0.83; O 105: 1.09 3.16 1.02; O 152: -3.03 -0.79 -1.78; Zn 54: -0.23 2.70 2.61; Ga 41: 1.40 -4.16 0.97; Ga 26: 2.32 -2.67 -3.13", "electrons": "one more than O²⁻, OH⁻, H⁻ and H₂ need", "spin's_spread": {"r²SCAN": 0.035, "LAK": 0.035, "HSE06": 0.03}, "atom_with_the_most_spin_in_its_sphere": {"r²SCAN": "In 8", "LAK": "In 8", "HSE06": "In 8"}, "nuclei,_which_are_any_H_and_the_atoms_with_the_most_spin_or_contact_density": [{"nucleus": "¹¹⁵In of atom 8", "neighbours": "O at 2.04, 2.17, 2.25 and 2.40 Å; nearest metal Zn at 3.09 Å", "from_the_defect_Å": 1.6, "in_the_perfect_film": "O at 2.05, 2.07, 2.15, 2.26, 2.32 and 2.39 Å; nearest metal Ga at 2.98 Å", "moved_from_there_Å": 0.48, "spin_in_s,_p_and_d": {"r²SCAN": "0.141 0.093 0.002", "LAK": "0.148 0.099 -0.001", "HSE06": "0.161 0.091 0.004"}, "isotropic_coupling_MHz": {"r²SCAN": 4344, "LAK": 4311, "HSE06": 4535}, "principal_values_MHz": {"r²SCAN": [4249, 4252, 4531], "LAK": [4212, 4216, 4506], "HSE06": [4436, 4439, 4730]}}, {"nucleus": "¹⁷O of atom 123", "neighbours_(and_how_many_O_each_metal_has)": "Ga at 1.86 Å (4 O), Zn at 1.94 Å (4 O), Zn at 1.94 Å (4 O), In at 2.40 Å (4 O)", "from_the_defect_Å": 3.03, "in_the_perfect_film": "Ga at 1.86 Å (4 O), Zn at 1.95 Å (4 O), Zn at 1.97 Å (4 O), In at 2.32 Å (6 O)", "moved_from_there_Å": 0.05, "spin_in_s,_p_and_d": {"r²SCAN": "0.005 0.051 0.000", "LAK": "0.005 0.051 0.000", "HSE06": "0.006 0.048 0.000"}, "isotropic_coupling_MHz": {"r²SCAN": -46.6, "LAK": -48.8, "HSE06": -48.2}, "principal_values_MHz": {"r²SCAN": [-36.4, -36.5, -66.7], "LAK": [-39.3, -39.4, -67.9], "HSE06": [-38.2, -38.3, -68.1]}}, {"nucleus": "¹¹⁵In of atom 6", "neighbours": "O at 2.06, 2.07, 2.11 and 2.20 Å; nearest metal Zn at 3.11 Å", "from_the_defect_Å": 2.26, "in_the_perfect_film": "O at 2.07, 2.07, 2.09, 2.15 and 2.23 Å; nearest metal Zn at 3.08 Å", "moved_from_there_Å": 0.19, "spin_in_s,_p_and_d": {"r²SCAN": "0.015 0.026 0.009", "LAK": "0.012 0.027 0.009", "HSE06": "0.016 0.026 0.009"}, "isotropic_coupling_MHz": {"r²SCAN": 422, "LAK": 331, "HSE06": 424}, "principal_values_MHz": {"r²SCAN": [389, 392, 486], "LAK": [296, 299, 398], "HSE06": [390, 393, 489]}}, {"nucleus": "¹⁷O of atom 78", "neighbours_(and_how_many_O_each_metal_has)": "Ga at 1.92 Å (4 O), Zn at 2.00 Å (4 O), In at 2.17 Å (4 O), Zn at 2.19 Å (4 O)", "from_the_defect_Å": 3.05, "in_the_perfect_film": "Ga at 1.91 Å (4 O), Zn at 1.97 Å (4 O), In at 2.15 Å (6 O), Zn at 2.20 Å (4 O)", "moved_from_there_Å": 0.21, "spin_in_s,_p_and_d": {"r²SCAN": "0.004 0.033 0.000", "LAK": "0.004 0.033 0.000", "HSE06": "0.005 0.032 0.000"}, "isotropic_coupling_MHz": {"r²SCAN": -36.6, "LAK": -36.9, "HSE06": -39.6}, "principal_values_MHz": {"r²SCAN": [-30.0, -30.2, -49.6], "LAK": [-30.6, -30.8, -49.2], "HSE06": [-32.8, -33.0, -52.8]}}, {"nucleus": "⁶⁹Ga of atom 41", "neighbours": "O at 1.83, 1.84, 1.85 and 1.87 Å; nearest metal Ga at 3.04 Å", "from_the_defect_Å": 4.5, "in_the_perfect_film": "O at 1.83, 1.85, 1.86 and 1.87 Å; nearest metal Ga at 3.07 Å", "moved_from_there_Å": 0.07, "spin_in_s,_p_and_d": {"r²SCAN": "0.003 0.003 0.001", "LAK": "0.003 0.003 0.001", "HSE06": "0.003 0.003 0.001"}, "isotropic_coupling_MHz": {"r²SCAN": 53.1, "LAK": 49.1, "HSE06": 48.0}, "principal_values_MHz": {"r²SCAN": [50.7, 50.9, 57.6], "LAK": [46.5, 46.8, 54.0], "HSE06": [45.7, 45.9, 52.5]}}, {"nucleus": "⁶⁹Ga of atom 26", "neighbours": "O at 1.83, 1.85, 1.86 and 1.92 Å; nearest metal Zn at 3.08 Å", "from_the_defect_Å": 4.72, "in_the_perfect_film": "O at 1.83, 1.86, 1.87 and 1.91 Å; nearest metal In at 3.11 Å", "moved_from_there_Å": 0.15, "spin_in_s,_p_and_d": {"r²SCAN": "0.002 0.002 0.001", "LAK": "0.002 0.002 0.001", "HSE06": "0.002 0.002 0.001"}, "isotropic_coupling_MHz": {"r²SCAN": 45.3, "LAK": 40.8, "HSE06": 42.1}, "principal_values_MHz": {"r²SCAN": [43.4, 43.5, 48.9], "LAK": [38.7, 38.8, 44.7], "HSE06": [40.2, 40.4, 45.7]}}], "ESR_pattern's_standard_deviation_mT": {"whole": {"r²SCAN": 448.1, "LAK": 444.0, "HSE06": 467.6}, "without_the_nucleus_that_adds_most": {"r²SCAN": 43.9, "LAK": 34.6, "HSE06": 44.0}}, "run_times": ["r²SCAN single point with spin, and hyperfine couplings, in VASP (167 atoms): 2,264 s on 16 vCPUs (AMD EPYC).", "LAK single point with spin, and hyperfine couplings, in VASP (167 atoms): 3,328 s on 16 vCPUs (AMD EPYC).", "HSE06 single point with spin, and hyperfine couplings, in VASP (167 atoms): 3,248 s on 32 vCPUs (Intel Xeon)."]}